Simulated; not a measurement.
{"formula": "ZrCl3", "space_group": "P6_3/mcm", "property": "relaxed structure and ground state", "method": {"name": "r²SCAN-L", "program": "VASP 6.6.1", "in_general": "The crystal is relaxed with density functional theory in VASP, a plane-wave PAW code, using r²SCAN-L, a meta-GGA functional that takes the density's Laplacian in place of the orbitals' kinetic energy, with spin. DFT starts from a learned potential's guess (PET-MAD or PET-OMat) where that lies near the starting structure, and from the starting structure too where the guess goes far. A few collinear magnetic orders are tried wherever a moment survives, and the relaxation keeps the starting symmetry unless such an order lowers it. All this is at 0 K, for perfectly ordered crystals, without zero-point energy, spin–orbit coupling, a Hubbard U or long-range dispersion forces. VASP gives the energies, forces and stresses, and our own optimiser moves the atoms and the cell, with the stress corrected for the finite cutoff. With moments it converges badly in VASP at these settings. In our tests on 16 small magnets a tenth of its runs failed, and only four crystals had a result after four or more hours on 16 CPUs. Four elements that it doesn't take here converged in it to energies that seem too low by over 0.1 eV per atom, and a compound could do the same.", "caveats": ["In our tests this functional took one or more elements, which it isn't run on, to energies that seem too low by over 0.1 eV per atom. A compound could do the same.", "This is the usual hexagonal ZrCl₃. We have no sound measured structure of a monoclinic one."]}, "values": {"volume_Å3_per_atom": 27.6, "density_g_per_cm3": 2.97, "formation_energy_eV_per_atom": -1.988, "band_gap_eV": 0.0, "magnetic_order": "none"}, "structure": {"cell": {"a": 6.506, "c": 6.023}, "sites": [["Zr", "2b", 0, 0, 0], ["Cl", "6g", 0.3157, 0, 0.25]], "relaxed_in": "r²SCAN-L", "starting_structure": "a calculated one from the Materials Project", "before_relaxation": {"space_group": "P6_3/mcm", "cell": {"a": 6.536, "c": 6.049}, "sites": [["Zr", "2b", 0, 0, 0], ["Cl", "6g", 0.3141, 0, 0.25]]}}, "notes_on_the_results": {"notes": ["Relaxed ZrCl₃: space group P6_3/mcm, 8 atoms in the primitive cell, 27.60 Å³ per atom, 2.97 g/cm³", "Neighbours: Zr has 6 Cl at 2.55 Å and 2 Zr at 3.01 Å [ZrCl₆ octahedron]. Cl has 2 Zr at 2.55 Å (72° apart).", "The strongest bonds, judged by their lengths, form chains, and the shortest contact between those is Cl–Cl at 3.85 Å.", "Formation energy: −1.988 eV per atom, from hcp Zr (space group P6_3/mmc) and Cl₂ molecules.", "Magnetism: no moments. No lower state came from starting with parallel or opposed spins.", "Band gap (r²SCAN-L): none, or under 0.05 eV, as the valence and conduction bands touch or nearly do. The density of states at the Fermi level, averaged over about 0.1 eV, is 0.19 per eV per atom."]}, "run_times": {"this_calculation": ["VASP, r²SCAN-L single point, 3 runs (8 atoms, 3×3×3 k-mesh, light settings): from 50 s to 99 s (spin-polarised) on 4 vCPUs (AMD EPYC), summing to 4.1 min.", "The learned potential PET-OMat, finite-difference Hessian to precondition DFT's relaxation, 2 runs (8 atoms): 10 to 11 s each on 4 vCPUs (AMD EPYC).", "VASP, r²SCAN-L relaxation (8 atoms, 3×3×3 k-mesh, 5 steps): 4.3 min on 4 vCPUs (AMD EPYC).", "VASP, r²SCAN-L relaxation (8 atoms, 5×5×5 k-mesh, 4 steps): 2.2 min on 16 vCPUs (AMD EPYC).", "VASP, r²SCAN-L single point with band energies (8 atoms, 5×5×5 k-mesh, bands at 283 k-points): 8.3 min on 4 vCPUs (AMD EPYC).", "Together these used 1.7 vCPU-hours."]}}